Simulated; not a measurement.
{"series": "Capture at the (+2/+1) level of F_O in α-quartz SiO₂, alone and with a neighbouring defect", "what_changes": "the neighbour", "about": "These values are gathered from the members' own records, and the series may have further members that aren't given here. A pair of members is compared in the methods that have both. The methods disagree on it if two put it in opposite orders, each by more than any stated margin, and it's otherwise too close to tell if one is within that margin. Signs are counted likewise. A percentage is null where the mean size is within the margin. Agreement between methods doesn't show that they're right.", "quantities": [{"quantity": "the level above the valence band, in eV", "methods_and_checks": ["DFT, in supercells of 120 to 224 sites, with the screened hybrid HSE06, r²SCAN with 1/ε∞ of exact exchange (DD-r²SCAN), the middle-range hybrid HISS and plain r²SCAN. Each has its own band edges and its own curves, along the line between the two charges' minima. A small v is a vacancy. HSE06's levels passed their lab check, missing 55 measured ones, mostly in Si, Ge and GaN, by 0.13 eV on average (10% of the gap), while HISS's and r²SCAN's failed it. HSE06's differences within a host missed by 0.14 eV, nearly their own mean size, its only three in oxides were about 0.4 eV too shallow, and no gate oxide or silicon nitride was checked."], "members": [{"member": "F_O–H_i", "note": "+1 is never the stable charge. Its own record has further notes."}, {"member": "F_O–F_O", "note": "+1 is never the stable charge. Its own record has further notes.", "HSE06": 4.87, "DD-r²SCAN": 6.49, "HISS": 5.62, "r²SCAN": 3.91}, {"member": "F_O–Mg_Si", "note": "Its own record has further notes. In F_O–Mg_Si(+2), Mg has left its site. In F_O–Mg_Si(+1), Mg has left its site. It's outside the gap in r²SCAN.", "HSE06": 0.51, "DD-r²SCAN": 2.27, "HISS": 1.14, "r²SCAN": -0.26}]}, {"quantity": "the mean of the two charges' relaxation energies, in eV"}, {"quantity": "the classical barrier to capturing an electron, in eV, where the level is in the gap and the curves give one under 2.5", "methods_and_checks": ["DFT, in supercells of 120 to 224 sites, with the screened hybrid HSE06, r²SCAN with 1/ε∞ of exact exchange (DD-r²SCAN), the middle-range hybrid HISS and plain r²SCAN. Each has its own band edges and its own curves, along the line between the two charges' minima. A small v is a vacancy. These missed their lab check: half of 16 in HSE06 were 0.12 to 2.3 eV where the measured activation energy is under 0.09, so a high one doesn't show that the real capture is slow."], "members": [{"member": "F_O–H_i", "note": "+1 is never the stable charge. Its own record has further notes. HSE06's, DD-r²SCAN's, HISS's and r²SCAN's rest on an extended curve.", "DD-r²SCAN": 0.0}, {"member": "F_O–F_O", "note": "+1 is never the stable charge. Its own record has further notes. HSE06's, DD-r²SCAN's, HISS's and r²SCAN's rest on an extended curve.", "DD-r²SCAN": 0.0, "HISS": 0.05, "r²SCAN": 0.02}, {"member": "F_O–Mg_Si", "note": "Its own record has further notes. In F_O–Mg_Si(+2), Mg has left its site. In F_O–Mg_Si(+1), Mg has left its site. HSE06's is over 2.5."}]}, {"quantity": "the classical barrier to capturing a hole, in eV, where the level is in the gap and the curves give one under 2.5", "methods_and_checks": ["DFT, in supercells of 120 to 224 sites, with the screened hybrid HSE06, r²SCAN with 1/ε∞ of exact exchange (DD-r²SCAN), the middle-range hybrid HISS and plain r²SCAN. Each has its own band edges and its own curves, along the line between the two charges' minima. A small v is a vacancy. These missed their lab check: half of 16 in HSE06 were 0.12 to 2.3 eV where the measured activation energy is under 0.09, so a high one doesn't show that the real capture is slow."], "members": [{"member": "F_O–H_i", "note": "+1 is never the stable charge. Its own record has further notes."}, {"member": "F_O–F_O", "note": "+1 is never the stable charge. Its own record has further notes."}, {"member": "F_O–Mg_Si", "note": "Its own record has further notes. In F_O–Mg_Si(+2), Mg has left its site. In F_O–Mg_Si(+1), Mg has left its site.", "DD-r²SCAN": 0.07}]}]}